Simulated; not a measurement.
{"formula": "LiScP2O7", "space_group": "P2_1", "property": "band gap under pressure", "method": {"name": "r²SCAN, from cells of slightly less and more volume with the shape and atoms relaxed, at 0 K", "program": "dft", "known_error": "In our tests of r²SCAN on nine mostly stiff crystals without moments, the gap's dE/d ln V was on average 1.0 eV from the measured one and its dE/dP 7 meV per GPa, though a soft crystal's error per GPa can be many times that."}, "notes": ["The remaining notes are on the crystal's structure and ground state.", "The gap in r²SCAN is typically 20 to 30% too narrow, by our tests."], "caution": "Some of these results are doubtful; see the notes after them.", "values": {"gap_slope_with_pressure_meV_per_GPa": null, "gap_slope_with_log_volume_eV": null, "least_direct_gap_slope_with_log_volume_eV": null, "hydrostatic_bulk_modulus_GPa": 50.2}, "structure": {"cell": {"a": 4.942, "b": 8.392, "c": 7.066, "beta": 109.56}, "sites": [["Li", "2a", 0.1831, 0, 0.1604], ["Sc", "2a", 0.2142, 0.3543, 0.2321], ["P", "2a", 0.2086, 0.0684, 0.5782], ["P", "2a", 0.4044, 0.676, 0.0325], ["O", "2a", 0.0523, 0.5301, 0.3657], ["O", "2a", 0.1377, 0.1522, 0.3765], ["O", "2a", 0.2025, 0.8185, 0.992], ["O", "2a", 0.2419, 0.5192, 0.0145], ["O", "2a", 0.3988, 0.1974, 0.7364], ["O", "2a", 0.3914, 0.9221, 0.5838], ["O", "2a", 0.3966, 0.1762, 0.0912]], "relaxed_in": "r²SCAN", "starting_structure": "a measured one from the Crystallography Open Database"}, "ground_state": {"method": "r²SCAN", "program": "dft", "energy_above_hull_meV_per_atom": 0, "band_gap_eV": 5.54, "magnetic_order": "none"}, "notes_on_the_results": {"notes": ["With 2% less and more volume (steps of 0.02 in ln V), and the shape and atoms relaxed, the pressure changes by +1.00 and −1.00 GPa, which is a bulk modulus of 50.2 GPa. Each 1% of volume changes a by 0.36%, b by 0.35% and c by 0.09%, and the angles too.", "The r²SCAN gap changes by +67 meV when squeezed and by −76 meV when stretched. Those make no single slope. The squeezed side alone gives a dE/d ln V of −3.34 eV and the stretched side −3.82, and neither counts as a result.", "The least direct gap changes by +67 meV when squeezed and by −85 meV when stretched. Those make no single slope. The squeezed side alone gives a dE/d ln V of −3.36 eV and the stretched side −4.23, and neither counts as a result."]}, "run_times": {"this_property": ["r²SCAN relaxation in a fixed cell, 7 runs (22 atoms, 144 k-points): from 42 s (5 steps) to 58 s (7 steps) on 16 vCPUs (AMD EPYC), summing to 5.4 min.", "r²SCAN single point with band energies, 3 runs (22 atoms, 40 k-points, bands at 66 k-points): 15 to 22 s each on 16 vCPUs, summing to 53 s.", "Together these used 1.7 vCPU-hours."]}}